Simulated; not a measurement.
{"formula": "In2W3O12", "space_group": "Pbcn", "property": "lattice thermal conductivity", "of": {"temperature_K": 600}, "method": {"name": "the phonons' Boltzmann equation by relaxation times, with three-phonon and isotope scattering, and wave-like tunnelling between branches, on forces from r²SCAN", "program": "The DFT code and phono3py 4.13, with our own scripts for the force constants", "known_error": "In our tests near 300 K, some in PBEsol, crystals that were too anharmonic for this method or had imaginary modes came out at 0.3 to 4 times the measured value."}, "notes": ["The crystal is taken as perfectly ordered, and any mixing of its elements on one kind of site, as in a solid solution, would usually lower the conductivity, and greatly if their masses differ widely.", "An element's sites are numbered in the order in which the structure lists them.", "The values leave out spin–orbit coupling.", "The remaining notes are on the crystal's structure and ground state.", "In a wide-gap oxide of Ti, V, Nb, Ta, Mo or W, the gap in r²SCAN is typically 0 to 15% below the measured edge of absorption, by our tests."], "caution": "Some of these results are doubtful; see the notes after them.", "values": {"conductivity_W_per_m_K": null}, "structure": {"cell": {"a": 13.412, "b": 9.7, "c": 9.796}, "sites": [["In", "8d", 0.1191, 0.2508, 0.0362], ["W", "4c", 0, 0.5243, 0.25], ["W", "8d", 0.1453, 0.1012, 0.3791], ["O", "8d", 0.0282, 0.175, 0.4184], ["O", "8d", 0.0574, 0.3718, 0.876], ["O", "8d", 0.0924, 0.4181, 0.1742], ["O", "8d", 0.1402, 0.0798, 0.9039], ["O", "8d", 0.1736, 0.1334, 0.2049], ["O", "8d", 0.2372, 0.1749, 0.4866]], "relaxed_in": "r²SCAN", "starting_structure": "a calculated one from the Materials Project"}, "ground_state": {"method": "r²SCAN", "program": "dft", "energy_above_hull_meV_per_atom": 9, "magnetic_order": "none"}, "notes_on_the_results": {"notes": ["The conductivity isn't settled, since the fitted force constants give imaginary phonons, among them one of 11i cm⁻¹ at Γ, with 87% of its kinetic energy on O (25% on O4 and 17% on O1) and 12% on W (11% on W1), so the crystal may be unstable at 0 K in this method, though the error from the fit or the k-points can be as large in a soft mode.", "With the imaginary modes simply left out, phono3py gives 0.77 W/(m K) at 600 K, as a mean over directions, with principal values from 0.72 to 0.82. That is by relaxation times and tunnelling, and without four-phonon scattering. It may be far off, and counts as no value. In our test in DFT, five real crystals with modes of up to 110i cm⁻¹ came out at 0.3 to 1.9 times their measured conductivities.", "In its harmonic spectrum, by frozen waves, a mode at Γ or on the zone's boundary is too soft, beside the calculation's noise, to be sure of its frequency or that it's real."]}, "run_times": {"this_property": ["Drawing of randomly displaced supercells: 7 s on 4 vCPUs (AMD EPYC).", "r²SCAN single point, 40 runs: from 21 s (204 atoms, 1 k-point) to 2.0 min (340 atoms, 2 k-points) on 16 vCPUs (AMD EPYC), summing to 38 min.", "r²SCAN DFPT permittivity and Born charges with their ground state (68 atoms, 8 k-points, further k-points of its own for the field's response): 81 s on 16 vCPUs (AMD EPYC).", "phono3py, harmonic phonons, after a fit of force constants to given forces (68 atoms, 75 q-points): 8.2 min on 16 vCPUs (Intel Xeon).", "phono3py, phonon Boltzmann transport by relaxation times with three-phonon scattering, after a fit of force constants to given forces (68 atoms, 75 q-points): 17 min on 16 vCPUs (Intel Xeon).", "Together these used 17 vCPU-hours."]}}